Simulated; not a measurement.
{"formula": "Sc11Nb3O24", "space_group": "P1", "property": "point defect", "of": {"defect": "interstitial Sc"}, "method": {"name": "r²SCAN supercell at one k-point, searched from several starting structures in PBEsol, corrected for its size, and set against HSE06's band edges", "program": "VASP 6.6.1, with our DFT code for the band edges and the permittivity, our DFT code for the search for higher spins, and pydefect 0.10.1 for the correction"}, "notes": ["Charges from +3 to +1 were calculated, in a supercell of 228 atoms whose images lie 9.3 Å apart. There, at one mean-value k-point, away from Γ, VASP relaxed eight defect structures with PBEsol, and then, with r²SCAN, the best at each charge that the defect held. A relaxation stops, often at its first step in the second functional, once it is predicted to gain under 4 meV more in the first or 8 meV in the second, and that gain is counted. One that runs out of steps may have up to 50 meV left. The size correction (after Kumagai and Oba) uses a static permittivity of 24 to 32 by axis.", "Where Sc has a partly filled d or f shell, its levels are less sure, since r²SCAN misplaces such a shell.", "The remaining notes are on the crystal's structure and ground state.", "In a wide-gap oxide of Ti, V, Nb, Ta, Mo or W, the gap in r²SCAN is typically 0 to 15% below the measured edge of absorption, by our tests."], "caution": "Some of these results are doubtful; see the notes after them.", "structure": {"cell": {"a": 6.071, "b": 6.115, "c": 23.563, "alpha": 92.93, "beta": 92.93, "gamma": 99.26}, "sites": [["Sc", "1a", 0, 0, 0], ["Sc", "1a", 0.0055, 0.8263, 0.1546], ["Sc", "1a", 0.0232, 0.6618, 0.3032], ["Sc", "1a", 0.0427, 0.3941, 0.5692], ["Sc", "1a", 0.0479, 0.1536, 0.8674], ["Sc", "1a", 0.2276, 0.7498, 0.687], ["Sc", "1a", 0.234, 0.5146, 0.9823], ["Sc", "1a", 0.2733, 0.8998, 0.5533], ["Sc", "1a", 0.2733, 0.4138, 0.1175], ["Sc", "1a", 0.3013, 0.6387, 0.8267], ["Sc", "1a", 0.477, 0.0064, 0.9364], ["Sc", "1a", 0.4869, 0.7766, 0.2312], ["Sc", "1a", 0.5118, 0.5088, 0.4986], ["Sc", "1a", 0.5145, 0.1569, 0.8043], ["Sc", "1a", 0.5517, 0.6571, 0.3664], ["Sc", "1a", 0.7315, 0.2608, 0.1857], ["Sc", "1a", 0.7381, 0.0229, 0.4815], ["Sc", "1a", 0.7719, 0.4114, 0.0548], ["Sc", "1a", 0.8048, 0.1451, 0.326], ["Sc", "1a", 0.8108, 0.91, 0.6149], ["Sc", "1a", 0.9805, 0.5099, 0.4354], ["Sc", "1a", 0.9827, 0.2716, 0.7312], ["Nb", "1a", 0.2561, 0.2452, 0.2491], ["Nb", "1a", 0.2724, 0.0849, 0.404], ["Nb", "1a", 0.5113, 0.3189, 0.6517], ["Nb", "1a", 0.5437, 0.8928, 0.0755], ["Nb", "1a", 0.7535, 0.7491, 0.7492], ["Nb", "1a", 0.7675, 0.5817, 0.9041], ["O", "1a", 0.0245, 0.6197, 0.7584], ["O", "1a", 0.0499, 0.5076, 0.8791], ["O", "1a", 0.0536, 0.7042, 0.608], ["O", "1a", 0.0845, 0.3039, 0.0453], ["O", "1a", 0.1282, 0.1694, 0.172], ["O", "1a", 0.1532, 0.1177, 0.3217], ["O", "1a", 0.1628, 0.7614, 0.3865], ["O", "1a", 0.1593, 0.8335, 0.2342], ["O", "1a", 0.1938, 0.6028, 0.5061], ["O", "1a", 0.2252, 0.2024, 0.946], ["O", "1a", 0.2327, 0.407, 0.6796], ["O", "1a", 0.2357, 0.3003, 0.7982], ["O", "1a", 0.2945, 0.865, 0.0103], ["O", "1a", 0.2966, 0.9541, 0.8564], ["O", "1a", 0.3054, 0.7625, 0.1238], ["O", "1a", 0.3386, 0.536, 0.2941], ["O", "1a", 0.3734, 0.4078, 0.4135], ["O", "1a", 0.388, 0.0683, 0.4811], ["O", "1a", 0.4028, 0.0089, 0.6422], ["O", "1a", 0.4027, 0.3687, 0.5769], ["O", "1a", 0.4438, 0.8414, 0.7572], ["O", "1a", 0.4663, 0.6496, 0.9218], ["O", "1a", 0.4731, 0.4564, 0.1962], ["O", "1a", 0.4883, 0.555, 0.0481], ["O", "1a", 0.5304, 0.1952, 0.1043], ["O", "1a", 0.5327, 0.1291, 0.2585], ["O", "1a", 0.5559, 0.0115, 0.3788], ["O", "1a", 0.5919, 0.8156, 0.5481], ["O", "1a", 0.6299, 0.6677, 0.6707], ["O", "1a", 0.6456, 0.3273, 0.7331], ["O", "1a", 0.6525, 0.6142, 0.822], ["O", "1a", 0.6539, 0.2591, 0.8876], ["O", "1a", 0.6823, 0.0989, 0.0081], ["O", "1a", 0.6976, 0.9175, 0.1693], ["O", "1a", 0.7291, 0.71, 0.446], ["O", "1a", 0.7413, 0.8057, 0.296], ["O", "1a", 0.791, 0.3635, 0.505], ["O", "1a", 0.8019, 0.4606, 0.3561], ["O", "1a", 0.8102, 0.2613, 0.632], ["O", "1a", 0.8316, 0.0376, 0.7946], ["O", "1a", 0.852, 0.8461, 0.0719], ["O", "1a", 0.8632, 0.9067, 0.9145], ["O", "1a", 0.8897, 0.568, 0.9808], ["O", "1a", 0.9134, 0.488, 0.1365], ["O", "1a", 0.9455, 0.3479, 0.2563], ["O", "1a", 0.9725, 0.1528, 0.421], ["O", "1a", 0.9734, 0.9499, 0.6994], ["O", "1a", 0.998, 0.0534, 0.5482]], "relaxed_in": "r²SCAN", "starting_structure": "a calculated one from the Materials Project"}, "values": {"host_band_gap_eV": 4.52, "stable_charges": null, "transition_levels": [{"charges": "+3/+2", "above_valence_band_eV": 3.38, "below_conduction_band_eV": 1.14}, {"charges": "+2/+1", "above_valence_band_eV": null, "below_conduction_band_eV": null}, {"charges": "+1/0", "above_valence_band_eV": null, "below_conduction_band_eV": null}], "formation_energy_with_fermi_level_at_valence_band_top_eV": {"+3": -6.92, "+2": -3.54, "+1": null, "0": null}, "formation_energy_with_fermi_level_in_mid_gap_eV": -0.13, "growth_for_these_energies": {"favours_the_defect": "most", "chemical_potentials_from_elements_at_0_K_eV": {"Sc": -3.78}, "in_equilibrium_with": ["the phases into which the crystal would decompose, in its place", "solid Sc₂O₃ from the Materials Project", "solid ScNbO₄ from the Materials Project", "solid ScNb₃O₆ from our own calculations"]}, "opposite_growth": {"chemical_potentials_from_elements_at_0_K_eV": {"Sc": -7.99}, "in_equilibrium_with": ["the phases into which the crystal would decompose, in its place", "O₂ gas at 1000 K and 1 bar", "solid Sc₂O₃ from the Materials Project"], "adds_to_formation_energy_eV": 4.21}, "unpaired_electrons": {"+3": 0, "+2": 1, "+1": null}, "capture_of_a_carrier": {"charge_before": 2, "captures": "hole", "zero_phonon_line_eV": 3.38, "relaxation_energy_eV": null, "mean_phonon_energy_meV": null, "huang_rhys_factor": null, "classical_barrier_to_nonradiative_capture_eV": null, "emission_peak_if_radiative_eV": null, "emission_width_at_300_K_eV": null}}, "ground_state": {"method": "r²SCAN", "program": "our DFT code", "energy_above_hull_meV_per_atom": 12, "magnetic_order": "none"}, "notes_on_the_results": {"notes": ["Aligned by the mean electrostatic potential, HSE06's valence-band top lies 0.66 eV below r²SCAN's, and its conduction-band bottom 0.42 eV above r²SCAN's, whose gap is 3.45 eV with the supercell's settings. Unless it is said below, a deep level stays put while those edges move, so its depth changes by that edge's shift.", "The level (+1/0) isn't settled: at a charge of 0, its electron might trap itself in so polar a crystal, and no distortion that would trap it was calculated. It isn't known whether the defect can turn negative.", "At a charge of +3, it has 6 O at 2.00 to 2.05 Å. At a charge of +2, with one unpaired electron and 75% of the atoms' spin on one Nb, it has 6 O at 2.02 to 2.08 Å. At a charge of +1, it has 6 O at 2.02 to 2.10 Å.", "These energies put the crystal 12 meV per atom above its competing phases of other formulas, which is within the functional's error, so it is taken as level with them, which narrows the chemical potentials' range or fixes them. From its element at 0 K, whatever else that would form, it costs 3.78 eV less.", "Where a closed shell's last filled and first empty orbitals lay close in energy and were at least partly localised, our DFT code relaxed it in r²SCAN both without spin and as a triplet. For the charge of +1, where they lay 0.12 eV apart, the triplet puts an electron into the conduction band, and so isn't counted as a state of the defect; its total energy is 0.27 eV lower than the closed shell's. With the true, wider gap the defect might hold such a triplet, so the spin at +1 is unsure in r²SCAN. No state with opposed spins and no net moment was sought.", "For the charge of +1 the higher spin is passed over only for how its spread carriers are counted. With the true, wider gap the defect might hold them otherwise than in r²SCAN, and that spin might then be the lower. So the energy at a charge of +1 turns on that, and isn't settled. That leaves the list of stable charges and the levels (+2/+1) and (+1/0) unsettled.", "At a charge of +2 the defect can capture a hole from the valence-band top, which frees 3.38 eV. The energy that the atoms then give to phonons is too sensitive to the small forces that were left on the initial structure, so it isn't given, and nor is what follows from it. Any error in HSE06's gap passes into these energies. The hole is taken from its band's edge, though by this method it first traps itself in this crystal, by 0.74 eV, which would lower the zero-phonon line by as much.", "These further numbers aren't settled. With a calculated band mass of 5.8 free-electron masses, a hydrogen-like model would bind the electron at a charge of 0 by roughly 0.099 eV, though it doesn't hold for so tight an orbit.", "These numbers aren't settled, and are only for information. The charges that came out stable are +3, +2, +1 and 0. With the Fermi level at the valence-band top, the formation energy came out at 0.47 eV at a charge of +1 and 4.91 eV or less at 0. A bound isn't a run's energy, but that of the next charge with a weakly bound carrier added. Counted from the valence-band top, the runs put the level (+2/+1) at 4.01 eV.", "O₂ is taken as no richer than at 1000 K and 1 bar, and all else is at 0 K. With the Fermi level less than 2.31 eV above the valence-band top its energy is below zero, so it would form until it had pushed the Fermi level back.", "Each charge's spin was chosen at a k-point that splits degenerate levels, and in PBEsol unless another came close there or a triplet was run as above, so a higher one may be the true one. Only its likeliest places were calculated, so a lower one may have been missed. Only the nearest neighbours are listed, so longer bonds may be left out. In such a compound of Nb, HSE06's gap may be too wide as well as too narrow, and the levels' depths err with it. The edges' error also passes into the formation energies of charged states, and of those with a shallow or localised carrier.", "Another form of this crystal is 4 meV per atom lower, so this one may be unstable to a distortion that this supercell can't hold."], "on_the_method": {"known_error": "This sort of defect wasn't checked systematically, but donors' levels deeper than 0.1 eV were 0.4 eV from measured ones on average, and anion vacancies' 0.6 eV; formation energies were 0.5 eV off for Schottky and Frenkel pairs, nearly all in halides, and a like calculation of neutral oxygen vacancies was 0.8 eV off."}}, "run_times": {"this_property": ["Our DFT code, r²SCAN single point (76 atoms, 16 k-points): 23 s on 16 vCPUs (AMD EPYC).", "Our DFT code, HSE06 single point with band energies (76 atoms, 9 k-points, bands at 4 k-points): 12 min on 32 vCPUs (AMD EPYC).", "Our DFT code, r²SCAN single point with band energies (76 atoms, 30 k-points, bands at 4 k-points): 50 s on 16 vCPUs (AMD EPYC).", "Our DFT code, r²SCAN DFPT Γ-point phonons, permittivity and Born charges with their ground state (76 atoms, 16 k-points, further k-points of its own for the field's response): 90 min on 16 vCPUs (AMD EPYC).", "pydefect, finite-size charge corrections, 14 runs: 3 to 5 s each on 4 vCPUs, summing to 49 s.", "Our DFT code, r²SCAN relaxation of a supercell's atoms, to compare its spins (229 atoms, 1 k-point, 6 steps): 23 min on 4 vCPUs (Intel Xeon).", "Our DFT code, r²SCAN relaxation of a supercell's atoms, to compare its spins (229 atoms, 1 k-point, spin-polarised, 8 steps): 18 min on 16 vCPUs (Intel Xeon).", "Its runs, timed or not, include those on the perfect crystal, and any on an element, but not those behind its hull of competing phases."]}}